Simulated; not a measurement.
{"formula": "YMg2Pt", "space_group": "Cmcm", "property": "Bader charges", "method": {"name": "r²SCAN, with Bader's analysis of an all-electron density by linearised augmented plane waves (LAPW), on the structure that was relaxed by PAW", "program": "The DFT code, after a first analysis in the DFT code", "known_error": "LAPW is used since a first analysis by PAW showed a very flat density between the atoms. There a small change of the density can create, remove or multiply the electrons outside the atoms, and the DFT code warns that even a small error or strain can change an atom's charge by over 1 e. We give no figure for LAPW's own error, and these values are for one functional, one volume and one k-mesh, and for its default basis. A larger basis can still change or remove a faint maximum."}, "notes": ["A Bader charge is not an oxidation state: in a salt it's usually smaller, and in an alloy it also counts how the atoms share the space.", "Our own script averages the atoms' charges, and gives any maximum of the density on a bond between two like atoms of a non-metal or metalloid to those atoms.", "Electrons between the atoms, as in an electride, count as an atom's unless the density has a maximum there.", "The values leave out spin–orbit coupling."], "values": {"mean_charges_e": {"Y": 1.53, "Mg": 1.08, "Pt": -3.7}, "mean_basin_volumes_Å3": {"Y": 18.6, "Mg": 11.3, "Pt": 45.9}}, "structure": {"cell": {"a": 4.189, "b": 10.077, "c": 8.26}, "sites": [["Y", "4c", 0, 0.0595, 0.25], ["Mg", "8f", 0, 0.3477, 0.0553], ["Pt", "4c", 0, 0.7645, 0.25]], "relaxed_in": "r²SCAN", "starting_structure": "a calculated one from the Alexandria database"}, "ground_state": {"method": "r²SCAN", "program": "dft", "energy_above_hull_meV_per_atom": 9, "magnetic_order": "none"}, "notes_on_the_results": {"notes": ["LAPW finds no maxima of the density that belong to no atom, but a small change of the density could create some.", "A run by PAW on the same build, with a cutoff of 700 eV, has no electrons outside the atoms, and the same charges within 0.01 e."]}, "run_times": {"this_property": ["r²SCAN single point with Bader charges (8 atoms, 540 k-points): 34 s on 4 vCPUs (AMD EPYC).", "r²SCAN all-electron LAPW single point with Bader charges (8 atoms, 540 k-points): 2.8 min on 4 vCPUs (Intel Xeon).", "r²SCAN single point with Bader charges (8 atoms, 540 k-points, 700 eV cutoff): 26 s on 4 vCPUs (Intel Xeon).", "Together these used 15 vCPU-minutes."]}}